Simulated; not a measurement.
{"formula": "CaY2HfAs4", "space_group": "P2/m", "property": "Bader charges", "method": {"name": "r²SCAN, with Bader's analysis of the density", "program": "our DFT code", "known_error": "In our tests on over 100 crystals, our DFT code's and VASP's mean charges of an element differed by 0.01 e in the median, and by about 0.3 e at most, in perchlorates, where our DFT code's match a calculation with all the electrons."}, "notes": ["A Bader charge is not an oxidation state: in a salt it's usually smaller, and in an alloy it also counts how the atoms share the space.", "Our own script averages the atoms' charges, and gives any maximum of the density on a bond between two like atoms of a non-metal or metalloid to those atoms.", "Electrons between the atoms, as in an electride, count as an atom's unless the density has a maximum there.", "The values leave out spin–orbit coupling."], "values": {"mean_charges_e": {"Ca": 1.39, "Y": 1.81, "Hf": 1.89, "As": -1.73}, "mean_basin_volumes_Å3": {"Ca": 13.0, "Y": 15.6, "Hf": 14.9, "As": 32.3}}, "structure": {"cell": {"a": 6.976, "b": 4.045, "c": 7.057, "beta": 109.02}, "sites": [["Ca", "1a", 0, 0, 0], ["Y", "1e", 0.5, 0.5, 0], ["Y", "1g", 0.5, 0, 0.5], ["Hf", "1f", 0, 0.5, 0.5], ["As", "2m", 0.237, 0, 0.7352], ["As", "2n", 0.245, 0.5, 0.2622]], "relaxed_in": "r²SCAN", "starting_structure": "a calculated one from the Alexandria database"}, "ground_state": {"method": "r²SCAN", "program": "our DFT code", "energy_above_hull_meV_per_atom": 57, "magnetic_order": "none"}, "run_times": {"this_property": ["Our DFT code, r²SCAN single point with Bader charges (8 atoms, 432 k-points): 15 s on 16 vCPUs (AMD EPYC)."]}}